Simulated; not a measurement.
{"formula": "ScHfZrCu", "space_group": "P4mm", "property": "plasma frequency and Fermi velocity", "method": {"name": "r²SCAN", "program": "The DFT code and BoltzTraP2 26.3.1", "known_error": "In our tests on 28 metals, its plasma frequencies missed the measured ones by 13% in the median and were mostly too high, most of all in the magnets Fe and FeSn, at 1.7 and 2.6 times the measured."}, "notes": ["BoltzTraP2 interpolated the bands from 243 irreducible k-points. The sums over the Fermi surface are at 300 K, without spin–orbit coupling. The plasma frequency is Drude's, unscreened. All electrons are taken to have one mean free path λ, which isn't calculated. Correlations that make electrons heavier are left out."], "structure": {"cell": {"a": 3.182, "c": 8.014}, "sites": [["Sc", "1a", 0, 0, 0], ["Hf", "1a", 0, 0, 0.419], ["Zr", "1b", 0.5, 0.5, 0.6862], ["Cu", "1b", 0.5, 0.5, 0.2148]], "relaxed_in": "r²SCAN", "starting_structure": "a calculated one from the Alexandria database"}, "values": {"plasma_frequency_eV": 3.22, "rms_fermi_velocity_1e5_m_per_s": 2.89, "resistivity_times_mean_free_path_1e-16_ohm_m2": 14.3, "lowest_plasma_frequency_eV": 2.7, "highest_plasma_frequency_eV": 3.45, "resistivity_times_mean_free_path_along_best_axis_1e-16_ohm_m2": 12.4, "resistivity_times_mean_free_path_along_worst_axis_1e-16_ohm_m2": 20.8}, "ground_state": {"method": "r²SCAN", "program": "dft", "energy_above_hull_meV_per_atom": 51, "magnetic_order": "none"}, "notes_on_the_results": {"notes": ["The plasma frequency is 3.45 eV in the ab plane and 2.70 along c, with a root mean square of 3.22. On their own k-mesh, these sums have 0.96 states per eV and atom at the Fermi level.", "The resistivity times λ is 12.4 × 10⁻¹⁶ Ω m² in the ab plane and 20.8 along c, with a harmonic mean of 14.3."]}, "run_times": {"this_property": ["r²SCAN single point with band energies, 3 runs (4 atoms, 576 k-points): from 19 s (bands at 98 k-points) to 64 s (bands at 320 k-points) on 4 vCPUs (Intel Xeon), summing to 1.9 min.", "BoltzTraP2, band interpolation and Boltzmann transport, 2 runs (4 atoms, 5 bands): 3 s (98 irreducible k-points) and 4 s (243 irreducible k-points) on 4 vCPUs (Intel Xeon).", "Together these used 7.9 vCPU-minutes."]}}